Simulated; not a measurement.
{"formula": "BaAg2SiO4", "space_group": "I222", "property": "band gap under pressure", "method": {"name": "r²SCAN, from cells of slightly less and more volume with the shape and atoms relaxed, at 0 K", "program": "dft", "known_error": "In our tests of r²SCAN on nine mostly stiff crystals without moments, the gap's dE/d ln V was on average 1.0 eV from the measured one and its dE/dP 7 meV per GPa, though a soft crystal's error per GPa can be many times that."}, "notes": ["The remaining notes are on the crystal's structure and ground state.", "r²SCAN puts Cu's and Ag's filled d levels too high, so such a compound's gap is typically 0.8 to 1.5 eV too narrow, and can close."], "caution": "Some of these results are doubtful; see the notes after them.", "values": {"gap_slope_with_pressure_meV_per_GPa": 12.0, "gap_slope_with_log_volume_eV": -1.08, "least_direct_gap_slope_with_log_volume_eV": -0.63, "hydrostatic_bulk_modulus_GPa": 90.1}, "structure": {"cell": {"a": 5.806, "b": 5.865, "c": 6.916}, "sites": [["Ag", "4i", 0, 0, 0.2753], ["Ba", "2b", 0.5, 0, 0], ["Si", "2d", 0, 0.5, 0], ["O", "8k", 0.163, 0.3361, 0.8636]], "relaxed_in": "r²SCAN", "starting_structure": "a calculated one from the Open Quantum Materials Database"}, "ground_state": {"method": "r²SCAN", "program": "dft", "energy_above_hull_meV_per_atom": 65, "band_gap_eV": 1.05, "magnetic_order": "none"}, "notes_on_the_results": {"notes": ["With 2% less and more volume (steps of 0.02 in ln V), and the shape and atoms relaxed, the pressure changes by +1.92 and −1.69 GPa, which is a bulk modulus of 90.1 GPa. Each 1% of volume changes a by 0.16%, b by 0.42% and c by 0.42%.", "The r²SCAN gap changes by +23 meV when squeezed and by −20 meV when stretched, so dE/d ln V is −1.08 eV and dE/dP is 12.0 meV per GPa.", "The least direct gap changes by +15 meV when squeezed and by −10 meV when stretched, so its dE/d ln V is −0.63 eV and its dE/dP is 7.0 meV per GPa.", "A slope of under 1 eV in the volume is within the method's error, so even its sign is unsure."]}, "run_times": {"this_property": ["r²SCAN relaxation in a fixed cell, 6 runs (8 atoms, 7×7×7 k-mesh): from 6 s (3 steps) to 12 s (4 steps) on 16 vCPUs (AMD EPYC), summing to 59 s.", "r²SCAN single point with band energies, 3 runs (8 atoms, 72 k-points, bands at 55 k-points): 9 to 11 s each on 4 vCPUs (AMD EPYC), summing to 30 s.", "Together these used 18 vCPU-minutes."]}}